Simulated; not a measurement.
{"formula": "Pt2Cu5Au2", "space_group": "C2/m", "property": "optical response and colour of a metal", "method": {"name": "r²SCAN", "program": "dft", "known_error": "In our tests on 21 metals, its reflectance near 633 nm missed the measured one by 4 percentage points in the median, but by 19 to 28 in copper, TiN and AuAl₂, and in an earlier test by 38 in VN."}, "notes": ["The spectrum is that of independent particles, without local fields or spin–orbit coupling. The free electrons' damping isn't calculated, but taken as 0.1 eV. The transitions between bands are smeared by 0.1 eV, and their lifetimes, which would smooth peaks and dips, are left out.", "A reflectance is a flat surface's at normal incidence, and the colour is that of its mirror reflection in daylight. They and ε are means over polarisations. The film is free-standing and has that mean ε, and the sunlight is AM1.5G. The sphere is far smaller than the wavelength, and a value for a range is a mean over photon energy.", "r²SCAN puts the filled d bands of Cu and Au too high, so any transitions from them begin too low, in a true metal by some tenths of an eV.", "The lowest plasmon is taken as the first energy at which ε₁ rises through zero with an ε₂ under 2, or under 5 if that zero is sharp."], "values": {"unscreened_plasma_energy_of_free_electrons_eV": 5.91, "least_unscreened_plasma_energy_over_polarisations_eV": 5.46, "polarisation_of_plasmon_and_onset": "in the direction in which the crystal conducts best", "lowest_plasmon_eV": null, "interband_onset_eV": null, "reflectance_percent": {"450 nm": 55, "550 nm": 60, "633 nm": 63, "650 nm": 64}, "permittivity_at_633_nm": {"ε1": -8.5, "ε2": 18}, "interband_ε2": {"0.5 eV": 66, "0.75 eV": 41, "1 eV": 28, "1.25 eV": 25, "1.5 eV": 23, "2 eV": 17, "3 eV": 10, "5 eV": 5.6}, "plasmonic_quality_−ε1/ε2_at_633_nm": 0.48, "colour_CIELAB": {"L*": 82, "a*": 1, "b*": 5, "C*": 5}, "sunlight_absorbed_by_an_opaque_piece_percent": 33, "daylight_through_a_10_nm_film_percent": 26, "width_of_hyperbolic_range_eV": 0.0, "absorption_of_a_small_sphere_in_water_um2_per_um3": {"400 to 700 nm": 19, "700 to 1350 nm": 4.8}, "mean_interband_ε2_from_800_to_2500_nm": 34}, "structure": {"cell": {"a": 14.646, "b": 2.755, "c": 6.332, "beta": 98.9}, "sites": [["Pt", "4i", 0.104, 0, 0.3841], ["Cu", "2a", 0, 0, 0], ["Cu", "4i", 0.2792, 0, 0.3466], ["Cu", "4i", 0.4508, 0, 0.3116], ["Au", "4i", 0.3341, 0, 0.961]], "relaxed_in": "r²SCAN", "starting_structure": "a calculated one from the Alexandria database"}, "ground_state": {"method": "r²SCAN", "program": "dft", "energy_above_hull_meV_per_atom": 81, "magnetic_order": "none"}, "notes_on_the_results": {"notes": ["The free electrons' plasma energy is 5.91 eV (6.5 along b, 5.7 at 28° from a and 5.5 at 37° from c). The plasmon is given for light polarised in the direction in which the crystal conducts best. That polarisation's ε₁ first rises through zero at 8.86 eV, but with an ε₂ of 2.6 that is too damped to count as a plasmon. With such a loss a zero counts only if its width is under a fifth of its energy, and this one's width is 7.56 eV. That polarisation has no plasmon up to 24 eV.", "For light polarised in the direction in which the crystal conducts best, the ε₂ of the transitions between bands is already over 1 at 0.3 eV, the lowest energy that is looked at, so no onset is given.", "At 633 nm, depending on the polarisation, the reflectance runs from 60 to 65%, a contrast of 5 points.", "The absorption of a small sphere of it in water has no strong, clear peak between 0.5 and 5 eV, but rises to 81 μm² per μm³ by 5 eV. The sphere's plasmon needs ε₁ near −3.5 and a small ε₂.", "From 6.78 eV to 8 eV, the highest that is looked at, ε₁ is negative for one polarisation and positive for another. But to count as hyperbolic it has to be larger in size than ε₂ in both, and no such range is 0.05 eV wide. Within that stretch it comes nearest at 7.88 eV, where ε is −0.43 + 3.2i along b and 0.43 + 3.6i at 47° from a.", "The remaining notes are on the crystal's structure and ground state.", "The crystal's relaxation began in space group P-1 with 9 atoms in the primitive cell, and ended within 0.03 Å of the higher symmetry of space group C2/m."]}, "run_times": {"this_property": ["r²SCAN single point with independent-particle optics (9 atoms, 480 k-points, 240-point k-mesh for the optics, 138 bands, k·p interpolation between the k-points): 3.2 min on 16 vCPUs (Intel Xeon)."]}}